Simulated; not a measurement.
{"formula": "CsNdCr2O8", "space_group": "P2/c", "property": "band gap", "method": {"name": "HSE06, without phonons or spin–orbit coupling", "program": "our DFT code", "known_error": "We have no test on chromates, and in our tests on 35 oxides of other early transition metals with wide gaps, HSE06 lay 1.0 eV above the measured edge of absorption on average."}, "notes": ["The chromate ion also absorbs light below this gap, by an excitation within the ion, so the gap is no edge of absorption.", "Real 4f levels can lie within the gap, and absorb light below it.", "Coordinates of k are in the reciprocal axes of the conventional cell.", "The remaining notes are on the crystal's structure and ground state.", "Nd is calculated as trivalent, with its 4f electrons held in the core, so their moment and levels are left out. Its PAW file is pslibrary's, regenerated with an added f projector that was set by agreement with VASP."], "structure": {"cell": {"a": 9.282, "b": 5.544, "c": 7.906, "beta": 97.61}, "sites": [["Cs", "2e", 0, 0.179, 0.25], ["Nd", "2f", 0.5, 0.0938, 0.25], ["Cr", "4g", 0.2844, 0.329, 0.8261], ["O", "4g", 0.1366, 0.3166, 0.9097], ["O", "4g", 0.2732, 0.1505, 0.6598], ["O", "4g", 0.3184, 0.3904, 0.2753], ["O", "4g", 0.4265, 0.211, 0.9527]], "relaxed_in": "r²SCAN", "starting_structure": "a calculated one from the Open Quantum Materials Database"}, "values": {"band_gap_eV": 4.39, "gap_type": "direct", "valence_top_at": "Γ", "conduction_bottom_at": "Γ", "least_direct_gap_eV": 4.39}, "ground_state": {"method": "r²SCAN", "program": "our DFT code", "energy_above_hull_meV_per_atom": 0, "band_gap_eV": 3.2, "magnetic_order_without_4f_moments": "none"}, "notes_on_the_results": {"notes": ["The valence bands are as high at the zone-boundary point k = (0.5, 0, 0), to within 0.01 eV."]}, "run_times": {"this_property": ["Our DFT code, HSE06 single point with band energies (24 atoms, 18 k-points, bands at 10 k-points): 5.7 min on 16 vCPUs (Intel Xeon)."]}}